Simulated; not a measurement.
{"formula": "SrPdGe2", "space_group": "Cmcm", "property": "orbital make-up of the electronic states", "method": {"name": "r²SCAN, with Löwdin's projections of the states", "program": "our DFT code", "known_error": "In our tests on 61 crystals, our DFT code and VASP agreed within 0.05 eV on a centre and 1 point on a share nine times in ten, but another choice of orbitals often changes a share by 10 to 60% of itself, and typically moves a centre by 0.1 eV, or by 0.3 for an early metal's d and 0.7 for a metal's p."}, "notes": ["Our DFT code projects the states on free atoms' orbitals, made orthogonal by Löwdin's method, and our own script averages over energy, so counts and shares are approximate.", "A shell's centre is the mean energy of the middle 80% of its filled states, over all its element's atoms, and its marks are the means around their 10% and 90% points. Its count includes its share of the bonds, so a formally empty shell has one too.", "Energies are from the Fermi level, and states are counted down to −12 eV, or −17 for Ge 4s and Ge 4p. A shell may have gaps between its marks, so its centre is a mean and needn't be a level. Weight in a distant band can pull a mark far out, and the centre too.", "Densities of states are of both spins, and are converged to about 5%, except beside narrow peaks and in dips. Those at the Fermi level are averaged over about 0.1 eV, so beside a steep edge they take in its tail.", "The rest of the states lies in shells that aren't named, such as most elements' outer s, or in no orbital, as between the atoms. Most metals' empty p shells aren't projected on, so their neighbours' counts and shares take in part of that weight.", "The empty d shell of Sr is projected on for the shares, and not for the counts.", "The d shell of Sr is wide enough to take in part of the neighbours' states, so its weight at the Fermi level can be too high."], "values": {"filled_shells": {"Pd 4d": {"electrons_per_atom": 9.3, "centre_eV": -3.61, "lower_mark_eV": -5.1, "upper_mark_eV": -2.0}, "Ge 4s": {"electrons_per_atom": 1.5, "centre_eV": -8.53, "lower_mark_eV": -10.6, "upper_mark_eV": -2.9}, "Ge 4p": {"electrons_per_atom": 3.0, "centre_eV": -2.8, "lower_mark_eV": -6.5, "upper_mark_eV": -0.5}}, "states_at_the_fermi_level_per_eV_per_atom": 0.44, "mean_states_per_eV_per_atom_in_ranges_from_the_fermi_level": {"−1.5 to 0 eV": 0.48, "−0.3 to 0 eV": 0.47, "0 to 0.3 eV": 0.4, "0 to 1.5 eV": 0.33}, "shares_at_the_fermi_level_percent": {"Ge 4p": 50, "Sr 4d": 20, "Pd 4d": 17, "Ge 4s": 7, "the rest": 6}, "states_at_the_fermi_level_per_eV_per_atom_of_its_element": {"Sr 4d": 0.36, "Pd 4d": 0.3, "Ge 4s": 0.062, "Ge 4p": 0.45}}, "structure": {"cell": {"a": 4.518, "b": 18.153, "c": 4.239}, "sites": [["Sr", "4c", 0, 0.1071, 0.25], ["Pd", "4c", 0, 0.3229, 0.25], ["Ge", "4c", 0, 0.4609, 0.25], ["Ge", "4c", 0, 0.7513, 0.25]], "relaxed_in": "r²SCAN", "starting_structure": "a calculated one from the Alexandria database"}, "ground_state": {"method": "r²SCAN", "program": "our DFT code", "energy_above_hull_meV_per_atom": 18, "magnetic_order": "none"}, "notes_on_the_results": {"notes": ["Within 1.5 eV of the Fermi level the density of states, per eV and atom and averaged over about 0.1 eV, is highest (0.52) at −1.45 eV. Within 1.5 eV of the Fermi level it is lowest (0.21) at +1.35 eV."]}, "run_times": {"this_property": ["Our DFT code, r²SCAN single point with density of states, 2 runs (8 atoms, 576 k-points, 3,600-point k-mesh for the density of states): 34 to 40 s each on 16 vCPUs (AMD EPYC).", "Of these, the runs added for the analysis of the shells (methods run: r²SCAN) used 11 vCPU-minutes.", "Of these, the runs added for the analysis of the Fermi level (methods run: r²SCAN) used 9.1 vCPU-minutes.", "A calculation may also rest on runs that weren't added for it."]}}